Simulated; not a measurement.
{"formula": "HfCo8Zn3", "space_group": "P3m1", "property": "orbital make-up of the electronic states", "method": {"name": "r²SCAN, with Löwdin's projections of the states", "program": "our DFT code", "known_error": "In our tests on 61 crystals, our DFT code and VASP agreed within 0.05 eV on a centre and 1 point on a share nine times in ten, but another choice of orbitals often changes a share by 10 to 60% of itself, and typically moves a centre by 0.1 eV, or by 0.3 for an early metal's d and 0.7 for a metal's p."}, "notes": ["Our DFT code projects the states on free atoms' orbitals, made orthogonal by Löwdin's method, and our own script averages over energy, so counts and shares are approximate.", "A shell's centre is the mean energy of the middle 80% of its filled states, over all its element's atoms, and its marks are the means around their 10% and 90% points. Its count includes its share of the bonds, so a formally empty shell has one too.", "In our tests against measurement (in arXiv:1505.05245 and arXiv:2007.11150), r²SCAN put the d states of Zn and Cd 1.6 to 3.2 eV too high.", "Energies are from the Fermi level, and states are counted down to −12 eV, or −17 for Hf 5d and Zn 3d. A shell may have gaps between its marks, so its centre is a mean and needn't be a level. Weight in a distant band can pull a mark far out, and the centre too.", "Densities of states are of both spins, and are converged to about 5%, except beside narrow peaks and in dips. Those at the Fermi level are averaged over about 0.1 eV, so beside a steep edge they take in its tail.", "The rest of the states lies in shells that aren't named, such as most elements' outer s, or in no orbital, as between the atoms. Most metals' empty p shells aren't projected on, so their neighbours' counts and shares take in part of that weight.", "These states are calculated without spin–orbit coupling, which would split Hf 5d.", "The remaining notes are on the crystal's structure and ground state.", "r²SCAN puts the magnetic metals Cr, Fe and Co too low in energy beside many of their compounds, so one that has been made can seem unstable, most of all where that element is among its competing phases.", "r²SCAN can give a metal moments that are too large, or that the real one lacks, and can choose the wrong order."], "values": {"filled_shells": {"Hf 5d": {"electrons_per_atom": 3.5, "centre_eV": -2.88, "lower_mark_eV": -5.8, "upper_mark_eV": -0.6}, "Co 3d": {"electrons_per_atom": 7.8, "centre_eV": -2.8, "lower_mark_eV": -4.7, "upper_mark_eV": -1.0}, "Zn 3d": {"electrons_per_atom": 10.0, "centre_eV": -7.43, "lower_mark_eV": -7.7, "upper_mark_eV": -6.9}}, "states_at_the_fermi_level_per_eV_per_atom": 0.83, "mean_states_per_eV_per_atom_in_ranges_from_the_fermi_level": {"−1.5 to 0 eV": 0.77, "−0.3 to 0 eV": 0.71, "0 to 0.3 eV": 0.89, "0 to 1.5 eV": 0.85}, "shares_at_the_fermi_level_percent": {"Co 3d": 79, "Hf 5d": 5, "the rest": 15}, "states_at_the_fermi_level_per_eV_per_atom_of_its_element": {"Hf 5d": 0.54, "Co 3d": 0.98, "Zn 3d": 0.014}}, "structure": {"cell": {"a": 4.738, "c": 7.703}, "sites": [["Hf", "1a", 0, 0, 0], ["Co", "1b", "1/3", "2/3", 0.067], ["Co", "1b", "1/3", "2/3", 0.5698], ["Co", "3d", 0.1636, 0.8364, 0.3192], ["Co", "3d", 0.5046, 0.4954, 0.8121], ["Zn", "1a", 0, 0, 0.6205], ["Zn", "1c", "2/3", "1/3", 0.1384], ["Zn", "1c", "2/3", "1/3", 0.5059]], "relaxed_in": "r²SCAN", "starting_structure": "a calculated one from the Alexandria database"}, "ground_state": {"method": "r²SCAN", "program": "our DFT code", "energy_above_hull_meV_per_atom": 83, "magnetic_order": "ferromagnetic"}, "notes_on_the_results": {"notes": ["Within 1.5 eV of the Fermi level the density of states, per eV and atom and averaged over about 0.1 eV, is highest (1.06) at +1.05 eV. Within 1.5 eV of the Fermi level it is lowest (0.54) at +1.40 eV."]}, "run_times": {"this_property": ["Our DFT code, r²SCAN single point with density of states (12 atoms, 405 k-points, 2,304-point k-mesh for the density of states, spin-polarised): 2.7 min on 16 vCPUs (Intel Xeon)."]}}